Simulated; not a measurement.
{"material": "amorphous Zr₈₇Y₁₃ oxide", "family": "amorphous high-κ oxides", "design": {"base": "Zr", "second": "Y", "second_percent": 13, "third": null, "third_percent": 0, "fourth": null, "fourth_percent": 0, "nitrogen": 0}, "nominal_atomic_percent": {"O": 65.93, "Y": 4.43, "Zr": 29.64}, "method": "One cell of this glass, which learned potentials quenched from the melt and DFT then relaxed. One cell's values scatter about the glass's. Springs kept the hot anions from pairing. So fast a quench leaves more disorder than a real glass has, and the composition may really crystallise or unmix. VASP then calculated the cells in r²SCAN+rVV10 at one k-point, without spin. A cell counts as relaxed if no force is over 0.15 eV/Å. A learned potential proposes how the ions follow a strain or a field, and directions in which it slides are pinned. That can leave one cell's modulus a fifth too high. The moduli are Voigt's averages, an upper bound. Neighbours are counted within 1.32 times the cation's usual distance to its three nearest anions, and their means are over the cations. The mean bond length averages each kind of bond's median. The formation energy is from the elements' crystals and molecules, whose runs had their own cutoff and k-meshes, with no correction. The electrons' responses are plain r²SCAN's. The spectrum is of independent electrons on a finer mesh, with the empty bands raised by HSE06's shift. Tauc's line is fitted where α is 30,000 to 200,000 per cm, and no gap is given where it ends well below the cells' lowest transitions. The index is at 633 nm, from ε∞ in a finite field, with that spectrum's dispersion.", "check_against_measurements": {"summary": "Against measurements on dense films and bulk glasses of oxides and oxynitrides, this method's mean error, and its root-mean-square error in a change, were: density 1% low and 5% (45 cases); Young's modulus 18% low and 21% (29 cases); index 1% high and 3% (34 cases); dielectric constant κ 3% low and 37% (76 cases); Tauc gap 13% low and 23% (31 cases, and 1 with no value). Over amorphous materials of all sorts, they were 1% high and 2% for 50 bond lengths, and 1% high and 13% for 53 coordination numbers. No formation energy or thermal conductivity was compared.", "properties": {"density": {"bar": "met", "least_change_taken_as_resolved": "12%"}, "Young's modulus": {"bar": "missed, with an error in a change of 21% (23% among films), against a bar of 11% and 64% for predicting no change", "least_change_taken_as_resolved": "26%"}, "refractive index": {"bar": "missed, with an error in a change of 4.1% among films, against a bar of 3.5% and 19% for predicting no change", "least_change_taken_as_resolved": "7%"}, "dielectric constant κ": {"bar": "missed, with an error in a change of 37% (45% among films), against a bar of 15% and 90% for predicting no change", "least_change_taken_as_resolved": "57%"}, "Tauc gap": {"bar": "missed, with an error in a change of 23%, against a bar of 9% and 39% for predicting no change", "least_change_taken_as_resolved": "26%"}, "mean bond length": {"bar": "missed, with an error in a change of 2.7% among films, against a bar of 2% and 22% for predicting no change", "least_change_taken_as_resolved": "4%"}, "mean coordination number": {"bar": "missed, with an error in a change of 13% (15% among films), against a bar of 10% and 69% for predicting no change", "least_change_taken_as_resolved": "17%"}}}, "known_limit": "In the comparison with measurements, five of nine films with much La or Zr had a calculated κ of 1.6 to 1.8 times the measured one, though two of LaLuO₃ had a third too little. So a rise in κ that comes from adding either may not be real.", "atoms_in_the_cell": {"O": 64, "Y": 4, "Zr": 29}, "density_g_per_cm3": 5.48, "youngs_modulus_gpa": 124.417, "mean_coordination": 6.545, "mean_bond_length_angstrom": 2.171, "formation_energy_ev_per_atom": -3.684, "static_dielectric_constant": 24.765, "refractive_index": 2.174, "tauc_gap_ev": 5.144, "bulk_modulus_gpa": 99.811, "shear_modulus_gpa": 48.14, "electronic_dielectric_constant": 4.567, "hse06_gap_between_levels_at_gamma_ev": 5.028, "failures": [], "structure_from_the_learned_potential": {"cubic_cell_side_angstrom": 10.703, "positions_angstrom": {"O": [[7.157, 6.547, 4.561], [7.316, 5.025, 6.84], [2.131, 2.027, 9.896], [5.796, 8.433, 8.353], [0.483, 2.351, 5.046], [6.477, 9.936, 6.409], [7.317, 10.212, 9.928], [9.045, 0.441, 5.473], [9.988, 3.997, 6.615], [8.219, 7.289, 8.778], [4.793, 0.338, 8.69], [9.596, 5.25, 0.685], [5.48, 3.282, 6.551], [2.152, 3.205, 1.432], [1.521, 5.538, 10.587], [3.08, 10.2, 3.764], [2.459, 10.155, 8.927], [9.935, 2.327, 0.709], [0.207, 7.036, 2.716], [3.61, 5.469, 8.86], [6.135, 5.252, 9.388], [4.816, 8.105, 5.329], [9.584, 4.439, 3.488], [3.558, 1.969, 3.804], [6.33, 7.398, 0.163], [4.865, 2.096, 1.393], [1.284, 8.711, 1.317], [7.205, 2.195, 10.04], [8.732, 10.537, 1.455], [4.551, 5.603, 6.142], [3.361, 7.801, 8.0], [2.925, 0.08, 1.096], [1.664, 7.609, 4.902], [8.817, 8.825, 3.823], [3.893, 7.575, 0.234], [7.11, 5.397, 1.692], [2.763, 2.455, 6.467], [6.609, 3.329, 3.946], [2.276, 4.657, 3.946], [9.983, 6.266, 5.354], [4.769, 5.328, 3.544], [5.539, 10.235, 1.045], [9.948, 2.07, 8.784], [8.397, 8.099, 6.343], [9.264, 10.346, 8.311], [3.341, 0.026, 6.366], [0.225, 10.679, 10.382], [4.397, 2.933, 8.947], [1.106, 8.04, 9.692], [0.586, 9.878, 4.562], [3.473, 7.445, 2.915], [2.02, 5.498, 6.406], [10.508, 5.93, 8.583], [6.43, 8.101, 2.644], [1.779, 4.079, 8.522], [0.36, 8.192, 7.228], [6.056, 10.548, 3.842], [8.884, 7.677, 0.815], [8.472, 4.52, 9.016], [0.713, 0.858, 2.809], [4.221, 4.889, 1.021], [7.839, 2.185, 7.105], [8.385, 1.659, 3.381], [0.936, 0.622, 7.105]], "Y": [[8.757, 6.515, 3.0], [8.274, 3.375, 2.167], [10.505, 3.965, 9.684], [6.967, 1.451, 5.173]], "Zr": [[9.595, 0.143, 3.448], [4.958, 6.908, 9.297], [1.88, 8.702, 3.218], [2.98, 3.956, 10.283], [9.889, 1.878, 6.76], [10.325, 8.266, 5.391], [0.323, 4.421, 4.897], [4.46, 9.213, 6.971], [6.77, 3.517, 8.231], [1.167, 1.377, 0.951], [9.01, 5.974, 7.249], [5.133, 6.605, 1.843], [1.723, 6.385, 8.351], [5.602, 1.039, 10.37], [7.862, 5.982, 10.439], [3.253, 6.364, 4.78], [3.01, 1.271, 8.159], [2.673, 9.134, 10.647], [0.509, 9.78, 8.443], [2.048, 0.951, 5.001], [3.665, 3.682, 2.691], [7.665, 9.109, 7.984], [0.24, 6.941, 0.71], [6.766, 8.612, 4.72], [9.03, 0.848, 10.144], [4.512, 0.427, 2.643], [6.2, 4.842, 5.127], [7.356, 9.12, 1.081], [3.565, 4.133, 7.167]]}}, "structure_relaxed_by_dft": {"cubic_cell_side_angstrom": 10.684, "positions_angstrom": {"O": [[7.152, 6.521, 4.558], [7.317, 4.996, 6.824], [2.082, 2.052, 9.873], [5.789, 8.437, 8.352], [0.45, 2.331, 4.998], [6.455, 9.937, 6.399], [7.301, 10.195, 9.921], [9.004, 0.425, 5.488], [9.995, 4.0, 6.604], [8.184, 7.271, 8.753], [4.772, 0.337, 8.649], [9.594, 5.236, 0.682], [5.461, 3.268, 6.536], [2.237, 3.157, 1.471], [1.54, 5.512, 10.587], [3.078, 10.17, 3.76], [2.458, 10.145, 8.893], [9.934, 2.331, 0.716], [0.212, 7.039, 2.703], [3.607, 5.462, 8.843], [6.131, 5.23, 9.369], [4.792, 8.112, 5.336], [9.545, 4.415, 3.476], [3.564, 1.94, 3.809], [6.318, 7.386, 0.165], [4.912, 2.068, 1.398], [1.311, 8.696, 1.285], [7.191, 2.185, 10.017], [8.687, 10.55, 1.472], [4.566, 5.612, 6.139], [3.362, 7.801, 8.001], [2.944, 0.105, 1.071], [1.639, 7.592, 4.875], [8.808, 8.822, 3.819], [3.887, 7.544, 0.224], [7.117, 5.385, 1.68], [2.74, 2.475, 6.433], [6.403, 3.292, 3.875], [2.317, 4.638, 3.952], [9.959, 6.239, 5.314], [4.773, 5.384, 3.548], [5.495, 10.163, 1.027], [9.903, 2.069, 8.769], [8.366, 8.074, 6.323], [9.248, 10.327, 8.314], [3.32, 0.049, 6.347], [0.237, 10.668, 10.367], [4.376, 2.917, 8.928], [1.12, 8.035, 9.665], [0.581, 9.874, 4.599], [3.459, 7.476, 2.898], [2.032, 5.518, 6.395], [10.49, 5.929, 8.601], [6.442, 8.064, 2.649], [1.788, 4.074, 8.493], [0.34, 8.156, 7.22], [6.066, 10.497, 3.819], [8.882, 7.666, 0.81], [8.462, 4.502, 9.004], [0.719, 0.787, 2.799], [4.252, 4.876, 1.029], [7.822, 2.197, 7.07], [8.334, 1.688, 3.416], [0.925, 0.646, 7.123]], "Y": [[8.742, 6.493, 2.987], [8.238, 3.355, 2.128], [10.497, 3.942, 9.66], [6.899, 1.44, 5.18]], "Zr": [[9.557, 0.16, 3.476], [4.97, 6.889, 9.272], [1.844, 8.705, 3.206], [2.978, 3.956, 10.29], [9.86, 1.88, 6.743], [10.296, 8.243, 5.374], [0.34, 4.411, 4.861], [4.448, 9.237, 6.989], [6.751, 3.503, 8.234], [1.179, 1.391, 0.97], [9.003, 5.954, 7.232], [5.11, 6.616, 1.836], [1.723, 6.379, 8.327], [5.588, 1.01, 10.346], [7.865, 5.969, 10.419], [3.256, 6.382, 4.774], [2.966, 1.299, 8.14], [2.711, 9.13, 10.616], [0.508, 9.751, 8.44], [2.04, 0.949, 4.982], [3.782, 3.658, 2.719], [7.654, 9.101, 7.961], [0.255, 6.934, 0.695], [6.744, 8.581, 4.718], [9.02, 0.844, 10.139], [4.508, 0.4, 2.647], [6.18, 4.827, 5.119], [7.342, 9.099, 1.084], [3.559, 4.133, 7.152]]}}, "run_times": ["melt and quench on the learned potential PET-MAD-S 1.6 (with VASP's single points, to correct its pressure), 5 runs (97 to 102 atoms): 5,125 to 13,948 s each on 4 vCPUs (AMD EPYC).", "r²SCAN+rVV10 relaxation in VASP, 6 runs (97 to 102 atoms): 294 to 1,083 s each on 16 vCPUs (AMD EPYC, Intel Xeon).", "r²SCAN response to a field in VASP, 4 runs (97 to 102 atoms): 1,829 to 2,748 s each on 16 vCPUs (AMD EPYC).", "r²SCAN+rVV10 force constants in VASP, 4 runs (97 to 102 atoms): 424 to 775 s each on 16 vCPUs (AMD EPYC, Intel Xeon).", "r²SCAN+rVV10 elastic constants in VASP, 6 runs (97 to 102 atoms): 683 to 948 s each on 16 vCPUs (AMD EPYC, Intel Xeon).", "HSE06 levels in VASP, 4 runs (97 to 102 atoms): 215 to 305 s each on 16 vCPUs (AMD EPYC, Intel Xeon).", "r²SCAN optical spectrum in VASP, 4 runs (97 to 102 atoms): 515 to 1,334 s each on 16 vCPUs (AMD EPYC, Intel Xeon).", "melt and quench on the learned potential PET-MAD-S 1.6 (100 atoms): 7,322 s on 4 vCPUs (AMD EPYC)."]}